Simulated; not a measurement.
{"formula": "Mo2CoNi", "space_group": "Pmm2", "property": "altermagnetism and spin splitting", "method": {"name": "r²SCAN", "program": "dft", "known_error": "Its classing of a given order agreed with a second analysis for all 137 antiferromagnets in our tests, so it is as sure as the calculated order and structure."}, "notes": ["The remaining notes are on the crystal's structure and ground state.", "r²SCAN puts the magnetic metals Cr, Fe and Co too low in energy beside many of their compounds, so one that has been made can seem unstable, most of all where that element is among its competing phases.", "r²SCAN can give a metal moments that are too large, or that the real one lacks, and can choose the wrong order."], "structure": {"cell": {"a": 2.636, "b": 4.266, "c": 4.593}, "sites": [["Mo", "1a", 0, 0, 0], ["Mo", "1b", 0, 0.5, 0.3594], ["Co", "1c", 0.5, 0, 0.5126], ["Ni", "1d", 0.5, 0.5, 0.8438]], "relaxed_in": "r²SCAN", "starting_structure": "a calculated one from the Alexandria database"}, "values": {"is_altermagnet": false, "largest_spin_moment_within_a_sphere_μB": 1.28}, "ground_state": {"method": "r²SCAN", "program": "dft", "energy_above_hull_meV_per_atom": 98, "magnetic_order": "antiferromagnetic"}, "notes_on_the_results": {"notes": ["In the calculated order, spins are opposed in all of the Co–Co pairs at 2.64 Å. The real crystal's pattern can be another.", "It isn't an altermagnet, since a translation takes one spin's atoms to the other's, which makes the two spins' bands the same at every k-point. None of the orders that were searched is one."]}}